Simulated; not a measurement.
{"formula": "In2Te3", "space_group": "Imm2", "property": "the electronic and static permittivities, Born charges and optical vibrations at Γ", "method": {"name": "the dielectric response, starting from the crystal as relaxed in revPBE", "program": "our DFT code", "as_run": ["Our DFT code calculated the response to a field and the vibrations at Γ by perturbation theory in revPBE, for the relaxed crystal. The k-mesh may be coarse for the vibrations. It wasn't refined further, since a small error in their forces would change the static permittivity by under 4%."], "in_general": "Perturbation theory gives the electronic permittivity and, except in most magnets, the Born charges. Where it can't take the ground state's functional, another stands in. Harmonic vibrations give the ions' part. Against measurements, r²SCAN's electronic permittivity was typically 5% off (HSE06's 2%), at worst 31% high or 66% low, and the top frequency 3%. Across 120 crystals, r²SCAN's static permittivity was typically 4% off below 20, and 21% above. Our DFT code gives the electrons' response and force constants. A repeat uses VASP. Our own scripts take slopes where runs give only forces or Berry phases, impose symmetry and sum rules, find the modes, and apply Gonze and Lee's formulas.", "caveats": ["In our tests r²SCAN's ε∞ was 7% above measurement in GaAs, but 29% in Cu₂O, whose band edge has d states.", "The real crystal is zinc blende with a third of its In sites empty, at random or in a large superstructure. This is a small ordered model of it, in Imm2."]}, "notes": ["Our DFT code calculated the response to a field and the vibrations at Γ by perturbation theory in revPBE, for the relaxed crystal. The k-mesh may be coarse for the vibrations. It wasn't refined further, since a small error in their forces would change the static permittivity by under 4%."], "caution": "Some of these results are doubtful; see the notes after them.", "values": {"electronic_permittivity": null, "static_permittivity": null, "refractive_index": null, "birefringence": null, "lowest_optical_vibration_at_Γ_in_cm⁻¹": null, "highest_vibration_at_Γ_without_the_longitudinal_shift_in_cm⁻¹": null, "highest_vibration_at_Γ_with_the_longitudinal_shift_in_cm⁻¹": null}, "structure": {"cell": {"a": 4.524, "b": 13.696, "c": 6.602}, "sites": [["In", "4d", 0, 0.1609, 0], ["Te", "2a", 0, 0, 0.2567], ["Te", "4d", 0, 0.3431, 0.2214]], "relaxed_in": "revPBE", "starting_structure": "a calculated one from the Materials Project"}, "notes_on_the_results": {"notes": ["This tool's values are printed only as calculated, and are too unsure to count as results. In revPBE the least direct gap is only 0.26 eV, which is under the limit that we set for relying on the response to a field.", "Electronic permittivity ε∞, with the ions held: 10.11 along a, 9.17 along b and 8.97 along c, with a mean of 9.42. Well below the gap and above the vibrations, the mean gives a refractive index of 3.069, and the birefringence is 0.185. In revPBE, whose gaps are usually too narrow, the least direct gap is only 0.26 eV, so the index and the figures that follow from it may be too large. In our tests r²SCAN's ε∞ was 7% above measurement in GaAs, but 29% in Cu₂O, whose band edge has d states.", "Born charges in e, as means over directions: In +2.83, Te1 −1.64 (principal values −2.61, −1.61 and −0.71), Te2 −2.01 (principal values −2.64, −2.43 and −0.96). For a shift and a field along c they are +2.60, −1.61 and −1.79.", "Static permittivity, with the ions free and the cell held: 17.0 along a, 11.9 along b and 12.0 along c, with a mean of 13.6. Of the 4.19 that the ions add to the mean, 1.39 comes from the vibration at 123 cm⁻¹ (kinetic energy 52% In and 48% Te), 0.89 from that at 24 cm⁻¹ (89% Te and 11% In) and 0.60 from that at 144 cm⁻¹ (55% Te and 45% In). The polar vibrations' mean frequency, weighted by what each adds and taken over inverse squares, is 48 cm⁻¹.", "Optical vibrations at Γ, without the longitudinal shift, in cm⁻¹: 24*, 45, 59*, 68*, 81*, 119*, 123*, 123, 144*, 146*, 166*, 171*. Those marked * are infrared-active. The lowest one's kinetic energy is 89% Te and 11% In, and the highest one's 64% In and 36% Te. With the field that a long polar wave brings, the highest frequency in any direction is 182 cm⁻¹, and that vibration's kinetic energy is 56% In and 44% Te."], "on_the_method": {"caveats": ["This tool's values are printed only as calculated, and are too unsure to count as results.", "In revPBE, whose gaps are usually too narrow, the least direct gap is only 0.26 eV, so the index and the figures that follow from it may be too large."]}}, "run_times": {"this_calculation": ["Our DFT code, revPBE DFPT Γ-point phonons, permittivity and Born charges with their ground state (5 atoms, 192 k-points, 7,752-point non-uniform k-mesh for the field's response in a reduced basis): 18 min on 32 vCPUs (AMD EPYC).", "Our DFT code, revPBE DFPT permittivity and Born charges with their ground state (5 atoms, 960 k-points, 4,928-point non-uniform k-mesh for the field's response in a reduced basis): 5.7 min on 32 vCPUs (AMD EPYC).", "Together these used 13 vCPU-hours."]}}